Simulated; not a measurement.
{"formula": "Y2Se", "space_group": "Cmcm", "property": "plasma frequency and Fermi velocity", "method": {"name": "r²SCAN+rVV10", "program": "The DFT code and BoltzTraP2 26.3.1", "known_error": "In our tests on 28 metals, its plasma frequencies missed the measured ones by 13% in the median and were mostly too high, most of all in the magnets Fe and FeSn, at 1.7 and 2.6 times the measured."}, "notes": ["BoltzTraP2 interpolated the bands from 1495 irreducible k-points. The sums over the Fermi surface are at 300 K, without spin–orbit coupling. The plasma frequency is Drude's, unscreened. All electrons are taken to have one mean free path λ, which isn't calculated. Correlations that make electrons heavier are left out."], "values": {"plasma_frequency_eV": 2.62, "rms_fermi_velocity_1e5_m_per_s": 3.3, "resistivity_times_mean_free_path_1e-16_ohm_m2": 24.7, "lowest_plasma_frequency_eV": 2.24, "highest_plasma_frequency_eV": 2.85, "resistivity_times_mean_free_path_along_best_axis_1e-16_ohm_m2": 21.3, "resistivity_times_mean_free_path_along_worst_axis_1e-16_ohm_m2": 34.4}, "structure": {"cell": {"a": 3.864, "b": 14.848, "c": 5.774}, "sites": [["Y", "4c", 0, 0.0543, 0.25], ["Y", "4c", 0, 0.3394, 0.25], ["Se", "4c", 0, 0.6957, 0.25]], "relaxed_in": "r²SCAN+rVV10", "starting_structure": "a calculated one from the Alexandria database"}, "ground_state": {"method": "r²SCAN+rVV10", "program": "dft", "energy_above_hull_meV_per_atom": 13, "magnetic_order": "none"}, "notes_on_the_results": {"notes": ["The plasma frequency is 2.85 eV along b, 2.74 along a and 2.24 along c, with a root mean square of 2.62. On their own k-mesh, these sums have 0.67 states per eV and atom at the Fermi level.", "The resistivity times λ is 21.3 × 10⁻¹⁶ Ω m² along b, 22.1 along a and 34.4 along c, with a harmonic mean of 24.7."]}, "run_times": {"this_property": ["r²SCAN+rVV10 single point with band energies, 7 runs (6 atoms, 320 k-points): from 7 s (bands at 99 k-points) to 17 s (bands at 1,495 k-points) on 16 vCPUs (AMD EPYC), summing to 72 s.", "BoltzTraP2, band interpolation and Boltzmann transport, 4 runs (6 atoms, 4 bands): from 3 s (99 irreducible k-points) to 14 s (1,495 irreducible k-points) on 4 vCPUs (AMD EPYC), summing to 26 s.", "Together these used 21 vCPU-minutes."]}}